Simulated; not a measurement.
{"series": "F, at the vacancy that N267 leaves in a stack of Si₃N₄ on the polar faces of Al₀.₂₅Ga₀.₇₅N, and in stacks of the same bonding, by the channel's share of Al", "what_changes": "the channel's share of Al", "about": "These values are gathered from the members' own records, and the series may have further members that aren't given here. A pair of members is compared in the methods that have both. The methods disagree on it if two put it in opposite orders, each by more than any stated margin, and it's otherwise too close to tell if one is within that margin. Signs are counted likewise. A percentage is null where the mean size is within the margin. Agreement between methods doesn't show that they're right.", "quantities": [{"quantity": "the binding energy against the free atoms or radicals, in eV, with the Fermi level at mid-gap in the material that each member names", "methods_and_checks": [{"for": ["0%: a vacancy of N, with GaN"], "about": "Plane-wave PAW DFT, with waves that fade out about a cutoff of 510 eV and end at 561, the one k-point (¼, ¼, ¼) and 0.01 eV of Gaussian smearing. The meta-GGA r²SCAN and the screened hybrid HSE06 each relaxed all the atoms, at a fixed lattice. The learned potential PET-MAD proposed the forms. Each defect is in its lowest held charge, and a group such as OH is whole unless a note says otherwise. A layer's band edges are calculated apart, in the same functional on a k-mesh, and lined up by the potential at its inner atoms. They are the bulk material's, and lack a thin layer's confinement, though a monolayer's are those of the lone sheet. A crystal's have r²SCAN's shift from spin–orbit coupling, which nothing else has, and a glass's lie in the tails of its bands. Against 10 measured activation energies of H₂'s reaction with dangling bonds and of the H's loss, with zero-point terms, HSE06 was 0.35 eV off on average (16% of their size). That missed our marks, but beat predicting no change between like cases. The others' mean misses were: HISS 0.36 eV (17%), r²SCAN 0.39 eV (18%). At the Si and Ge of a channel, its barriers counted from H₂ in the gas were on average 0.33 eV too low (21%), and its energies to free an H atom 0.48 eV too high (18%). Some of the measured barriers count from H₂ dissolved in the oxide, which could move that first error by 0.1 eV (6%) either way. Those are all in Si, SiGe, SiC or SiO₂, and no other material's, passivant's or step's energy was checked. r²SCAN's anharmonic X–H stretches were on average 2.6% from 12 measured ones, some of them on free surfaces. That failed our check, as it did no better between like cases than predicting no change. Against 10 measured levels of dangling bonds at Si and SiC under SiO₂, HSE06 was 0.58 eV off on average (28% of the gap). That failed our check, as it did no better between like cases than predicting no change. On Si its +1/0 levels were on average 0.31 eV too low (28%), and its 0/−1 levels 0.13 eV too high (12%). On SiC those of a C adatom over a second-layer C, which may not be the measured centre, were 2.01 eV too high (62%). On the hollow site, which was tried afterwards, its +1/0 level was 0.43 eV too low (13%), and its 0/−1 level 0.92 eV too high (28%). Against 46 measured levels of main-group defects in bulk crystals, placed in the middle of such stacks' channels, HSE06 gave a value for 43, and was 0.13 eV off on average (7% of the gap). That missed our marks, but beat predicting no change between like cases. Against 24 measured levels of transition metals placed likewise, HSE06 was 0.18 eV off on average (13% of the gap). That passed our check. Against 9 measured levels in insulators, which are less surely assigned, HSE06 gave a value for 7, and was 0.54 eV off on average (8% of the insulator's calculated gap), mostly too low. That missed our marks, but beat predicting no change between like cases. Against 36 measured valence offsets at insulators, HSE06 was 0.73 eV off on average (36% of their size), mostly too low. That missed our marks, but beat predicting no change between like cases. HSE06's isotropic hyperfine couplings were a median of 22% from 9 measured ones. That missed our marks, but beat predicting no change between like cases. For Si₃N₄ on the polar faces of GaN, the HSE06 barrier for holes from amorphous Si₃N₄ into GaN, at its (0001) face, is 0.10 eV (23%) over the median of 4 laboratories' measurements, which span 1.6 eV. For Si₃N₄ on the polar faces of GaN, the HSE06 barrier for holes from GaN into amorphous Si₃N₄, at its (000-1) face, is 0.51 eV (11% of the latter layer's calculated gap) under the median of 2 laboratories' measurements. At the nitride's K centre (a dangling bond on Si with three N behind it), HSE06 had the neutral's spin on that Si, as measured, at 6 of 6 sites, and the measured negative U at 2 of 6 sites (with no value at 1). The mean of its two levels was 1.22 eV too low (27% of the gap). This is no independent check. "}, {"for": ["25%: a vacancy of N, with Al₀.₂₅Ga₀.₇₅N"], "about": "Plane-wave PAW DFT, with waves that fade out about a cutoff of 510 eV and end at 561, the one k-point (¼, ¼, ¼) and 0.01 eV of Gaussian smearing. The meta-GGA r²SCAN and the screened hybrid HSE06 each relaxed all the atoms, at a fixed lattice. The learned potential PET-MAD proposed the forms. Each defect is in its lowest held charge, and a group such as OH is whole unless a note says otherwise. A layer's band edges are calculated apart, in the same functional on a k-mesh, and lined up by the potential at its inner atoms. They are the bulk material's, and lack a thin layer's confinement, though a monolayer's are those of the lone sheet. A crystal's have r²SCAN's shift from spin–orbit coupling, which nothing else has, and a glass's lie in the tails of its bands. Against 10 measured activation energies of H₂'s reaction with dangling bonds and of the H's loss, with zero-point terms, HSE06 was 0.35 eV off on average (16% of their size). That missed our marks, but beat predicting no change between like cases. The others' mean misses were: HISS 0.36 eV (17%), r²SCAN 0.39 eV (18%). At the Si and Ge of a channel, its barriers counted from H₂ in the gas were on average 0.33 eV too low (21%), and its energies to free an H atom 0.48 eV too high (18%). Some of the measured barriers count from H₂ dissolved in the oxide, which could move that first error by 0.1 eV (6%) either way. Those are all in Si, SiGe, SiC or SiO₂, and no other material's, passivant's or step's energy was checked. r²SCAN's anharmonic X–H stretches were on average 2.6% from 12 measured ones, some of them on free surfaces. That failed our check, as it did no better between like cases than predicting no change. Against 10 measured levels of dangling bonds at Si and SiC under SiO₂, HSE06 was 0.58 eV off on average (28% of the gap). That failed our check, as it did no better between like cases than predicting no change. On Si its +1/0 levels were on average 0.31 eV too low (28%), and its 0/−1 levels 0.13 eV too high (12%). On SiC those of a C adatom over a second-layer C, which may not be the measured centre, were 2.01 eV too high (62%). On the hollow site, which was tried afterwards, its +1/0 level was 0.43 eV too low (13%), and its 0/−1 level 0.92 eV too high (28%). Against 46 measured levels of main-group defects in bulk crystals, placed in the middle of such stacks' channels, HSE06 gave a value for 43, and was 0.13 eV off on average (7% of the gap). That missed our marks, but beat predicting no change between like cases. Against 24 measured levels of transition metals placed likewise, HSE06 was 0.18 eV off on average (13% of the gap). That passed our check. Against 9 measured levels in insulators, which are less surely assigned, HSE06 gave a value for 7, and was 0.54 eV off on average (8% of the insulator's calculated gap), mostly too low. That missed our marks, but beat predicting no change between like cases. Against 36 measured valence offsets at insulators, HSE06 was 0.73 eV off on average (36% of their size), mostly too low. That missed our marks, but beat predicting no change between like cases. HSE06's isotropic hyperfine couplings were a median of 22% from 9 measured ones. That missed our marks, but beat predicting no change between like cases. For Si₃N₄ on the polar faces of Al₀.₂₅Ga₀.₇₅N, the HSE06 barrier for holes from Al₀.₂₅Ga₀.₇₅N into amorphous Si₃N₄, at its (0001) face, is 0.83 eV (19% of the latter layer's calculated gap) under one laboratory's measurement. For Si₃N₄ on the polar faces of Al₀.₂₅Ga₀.₇₅N, the HSE06 barrier for electrons from Al₀.₂₅Ga₀.₇₅N into amorphous Si₃N₄, at its (0001) face, is 0.70 eV (94%) over one laboratory's measurement. At the nitride's K centre (a dangling bond on Si with three N behind it), HSE06 had the neutral's spin on that Si, as measured, at 6 of 6 sites, and the measured negative U at 2 of 6 sites (with no value at 1). The mean of its two levels was 1.22 eV too low (27% of the gap). This is no independent check. "}], "members": [{"member": "0%: a vacancy of N, with GaN", "note": "At mid-gap HSE06 has the charge +1 when bare, and 0 with the passivant. Bare: In HSE06 these atoms have left their sites in the clean stack, by up to 2.0 Å: in charge +3, +2, +1 and −1, Si213; in charge 0, Si205 and Si213. The energies and levels of such a charge include that rearrangement. Bare: In HSE06's charge +3 the defect's rebonding has left Si227 short of a bond, about 4 Å away and 4.2 Å into the amorphous Si₃N₄ from interface 2, the N face, (000-1), of GaN under Si₃N₄. A carrier on such an atom counts as staying at the defect, but the place given and the model of the images don't follow it there. With the passivant: In HSE06 these atoms have left their sites in the clean stack, by up to 5.8 Å: in charge +2, F293 and Si205; in charge +1, Si213; in charge 0 and −1, F293 and Si213; in charge −2, F293, Si205 and Si213. The energies and levels of such a charge include that rearrangement. With the passivant: In HSE06's charge +2, +1, 0, −1 and −2 the stack has rebonded well beyond the defect, and an atom over 5 Å away has moved by over 1 Å. Its energy and levels include that rearrangement. With the passivant: In HSE06's charge −1 and −2 the F has bonded to Si216, 5.8 Å from the vacant site, and the vacancy keeps its own dangling bond on Si213. Those charges' energies and levels are those of the open vacancy with a fluoride beside it.", "HSE06": 4.92, "HISS": 5.21, "r²SCAN": 5.24}, {"member": "25%: a vacancy of N, with Al₀.₂₅Ga₀.₇₅N", "note": "At mid-gap HSE06 has the charge +1 when bare, and +2 with the passivant. Bare: In HSE06 these atoms have left their sites in the clean stack, by up to 2.3 Å: in charge +3, +2, +1 and −1, Si213; in charge 0, Si205 and Si213. The energies and levels of such a charge include that rearrangement. Bare: In HSE06's charge +3 the defect's rebonding has left Si227 short of a bond, about 4 Å away and 4.2 Å into the amorphous Si₃N₄ from interface 2, the N face, (000-1), of Al₀.₂₅Ga₀.₇₅N under Si₃N₄. A carrier on such an atom counts as staying at the defect, but the place given and the model of the images don't follow it there. With the passivant: In HSE06 these atoms have left their sites in the clean stack, by up to 1.6 Å: in charge 0, F293. The energies and levels of such a charge include that rearrangement.", "HSE06": 3.9, "HISS": 3.74, "r²SCAN": 3.94}], "agreement": {"margin": 0.05, "all methods": {"on_each_member's_sign": {"agree": 2, "disagree": 0}, "on_each_pair's_order": {"agree": 1, "disagree": 0}}, "HISS against HSE06": {"on_each_member's_sign": {"agree": 2, "disagree": 0}, "on_each_pair's_order": {"agree": 1, "disagree": 0}, "mean_difference": 0.065, "mean_absolute_difference_as_percent_of_the_mean_size": 5.1, "mean_absolute_difference_in_changes_between_members_as_percent_of_their_mean_size": 44.1}, "r²SCAN against HSE06": {"on_each_member's_sign": {"agree": 2, "disagree": 0}, "on_each_pair's_order": {"agree": 1, "disagree": 0}, "mean_difference": 0.18, "mean_absolute_difference_as_percent_of_the_mean_size": 4.1, "mean_absolute_difference_in_changes_between_members_as_percent_of_their_mean_size": 27.5}}}, {"quantity": "the energy that passivation takes up, in eV, with atoms exchanged with their elements and the Fermi level at mid-gap in the material that each member names", "methods_and_checks": [{"for": ["0%: a vacancy of N, with GaN"], "about": "Plane-wave PAW DFT, with waves that fade out about a cutoff of 510 eV and end at 561, the one k-point (¼, ¼, ¼) and 0.01 eV of Gaussian smearing. The meta-GGA r²SCAN and the screened hybrid HSE06 each relaxed all the atoms, at a fixed lattice. The learned potential PET-MAD proposed the forms. Each defect is in its lowest held charge, and a group such as OH is whole unless a note says otherwise. A layer's band edges are calculated apart, in the same functional on a k-mesh, and lined up by the potential at its inner atoms. They are the bulk material's, and lack a thin layer's confinement, though a monolayer's are those of the lone sheet. A crystal's have r²SCAN's shift from spin–orbit coupling, which nothing else has, and a glass's lie in the tails of its bands. Against 10 measured activation energies of H₂'s reaction with dangling bonds and of the H's loss, with zero-point terms, HSE06 was 0.35 eV off on average (16% of their size). That missed our marks, but beat predicting no change between like cases. The others' mean misses were: HISS 0.36 eV (17%), r²SCAN 0.39 eV (18%). At the Si and Ge of a channel, its barriers counted from H₂ in the gas were on average 0.33 eV too low (21%), and its energies to free an H atom 0.48 eV too high (18%). Some of the measured barriers count from H₂ dissolved in the oxide, which could move that first error by 0.1 eV (6%) either way. Those are all in Si, SiGe, SiC or SiO₂, and no other material's, passivant's or step's energy was checked. r²SCAN's anharmonic X–H stretches were on average 2.6% from 12 measured ones, some of them on free surfaces. That failed our check, as it did no better between like cases than predicting no change. Against 10 measured levels of dangling bonds at Si and SiC under SiO₂, HSE06 was 0.58 eV off on average (28% of the gap). That failed our check, as it did no better between like cases than predicting no change. On Si its +1/0 levels were on average 0.31 eV too low (28%), and its 0/−1 levels 0.13 eV too high (12%). On SiC those of a C adatom over a second-layer C, which may not be the measured centre, were 2.01 eV too high (62%). On the hollow site, which was tried afterwards, its +1/0 level was 0.43 eV too low (13%), and its 0/−1 level 0.92 eV too high (28%). Against 46 measured levels of main-group defects in bulk crystals, placed in the middle of such stacks' channels, HSE06 gave a value for 43, and was 0.13 eV off on average (7% of the gap). That missed our marks, but beat predicting no change between like cases. Against 24 measured levels of transition metals placed likewise, HSE06 was 0.18 eV off on average (13% of the gap). That passed our check. Against 9 measured levels in insulators, which are less surely assigned, HSE06 gave a value for 7, and was 0.54 eV off on average (8% of the insulator's calculated gap), mostly too low. That missed our marks, but beat predicting no change between like cases. Against 36 measured valence offsets at insulators, HSE06 was 0.73 eV off on average (36% of their size), mostly too low. That missed our marks, but beat predicting no change between like cases. HSE06's isotropic hyperfine couplings were a median of 22% from 9 measured ones. That missed our marks, but beat predicting no change between like cases. For Si₃N₄ on the polar faces of GaN, the HSE06 barrier for holes from amorphous Si₃N₄ into GaN, at its (0001) face, is 0.10 eV (23%) over the median of 4 laboratories' measurements, which span 1.6 eV. For Si₃N₄ on the polar faces of GaN, the HSE06 barrier for holes from GaN into amorphous Si₃N₄, at its (000-1) face, is 0.51 eV (11% of the latter layer's calculated gap) under the median of 2 laboratories' measurements. At the nitride's K centre (a dangling bond on Si with three N behind it), HSE06 had the neutral's spin on that Si, as measured, at 6 of 6 sites, and the measured negative U at 2 of 6 sites (with no value at 1). The mean of its two levels was 1.22 eV too low (27% of the gap). This is no independent check. "}, {"for": ["25%: a vacancy of N, with Al₀.₂₅Ga₀.₇₅N"], "about": "Plane-wave PAW DFT, with waves that fade out about a cutoff of 510 eV and end at 561, the one k-point (¼, ¼, ¼) and 0.01 eV of Gaussian smearing. The meta-GGA r²SCAN and the screened hybrid HSE06 each relaxed all the atoms, at a fixed lattice. The learned potential PET-MAD proposed the forms. Each defect is in its lowest held charge, and a group such as OH is whole unless a note says otherwise. A layer's band edges are calculated apart, in the same functional on a k-mesh, and lined up by the potential at its inner atoms. They are the bulk material's, and lack a thin layer's confinement, though a monolayer's are those of the lone sheet. A crystal's have r²SCAN's shift from spin–orbit coupling, which nothing else has, and a glass's lie in the tails of its bands. Against 10 measured activation energies of H₂'s reaction with dangling bonds and of the H's loss, with zero-point terms, HSE06 was 0.35 eV off on average (16% of their size). That missed our marks, but beat predicting no change between like cases. The others' mean misses were: HISS 0.36 eV (17%), r²SCAN 0.39 eV (18%). At the Si and Ge of a channel, its barriers counted from H₂ in the gas were on average 0.33 eV too low (21%), and its energies to free an H atom 0.48 eV too high (18%). Some of the measured barriers count from H₂ dissolved in the oxide, which could move that first error by 0.1 eV (6%) either way. Those are all in Si, SiGe, SiC or SiO₂, and no other material's, passivant's or step's energy was checked. r²SCAN's anharmonic X–H stretches were on average 2.6% from 12 measured ones, some of them on free surfaces. That failed our check, as it did no better between like cases than predicting no change. Against 10 measured levels of dangling bonds at Si and SiC under SiO₂, HSE06 was 0.58 eV off on average (28% of the gap). That failed our check, as it did no better between like cases than predicting no change. On Si its +1/0 levels were on average 0.31 eV too low (28%), and its 0/−1 levels 0.13 eV too high (12%). On SiC those of a C adatom over a second-layer C, which may not be the measured centre, were 2.01 eV too high (62%). On the hollow site, which was tried afterwards, its +1/0 level was 0.43 eV too low (13%), and its 0/−1 level 0.92 eV too high (28%). Against 46 measured levels of main-group defects in bulk crystals, placed in the middle of such stacks' channels, HSE06 gave a value for 43, and was 0.13 eV off on average (7% of the gap). That missed our marks, but beat predicting no change between like cases. Against 24 measured levels of transition metals placed likewise, HSE06 was 0.18 eV off on average (13% of the gap). That passed our check. Against 9 measured levels in insulators, which are less surely assigned, HSE06 gave a value for 7, and was 0.54 eV off on average (8% of the insulator's calculated gap), mostly too low. That missed our marks, but beat predicting no change between like cases. Against 36 measured valence offsets at insulators, HSE06 was 0.73 eV off on average (36% of their size), mostly too low. That missed our marks, but beat predicting no change between like cases. HSE06's isotropic hyperfine couplings were a median of 22% from 9 measured ones. That missed our marks, but beat predicting no change between like cases. For Si₃N₄ on the polar faces of Al₀.₂₅Ga₀.₇₅N, the HSE06 barrier for holes from Al₀.₂₅Ga₀.₇₅N into amorphous Si₃N₄, at its (0001) face, is 0.83 eV (19% of the latter layer's calculated gap) under one laboratory's measurement. For Si₃N₄ on the polar faces of Al₀.₂₅Ga₀.₇₅N, the HSE06 barrier for electrons from Al₀.₂₅Ga₀.₇₅N into amorphous Si₃N₄, at its (0001) face, is 0.70 eV (94%) over one laboratory's measurement. At the nitride's K centre (a dangling bond on Si with three N behind it), HSE06 had the neutral's spin on that Si, as measured, at 6 of 6 sites, and the measured negative U at 2 of 6 sites (with no value at 1). The mean of its two levels was 1.22 eV too low (27% of the gap). This is no independent check. "}], "members": [{"member": "0%: a vacancy of N, with GaN", "note": "At mid-gap HSE06 has the charge +1 when bare, and 0 with the passivant. Bare: In HSE06 these atoms have left their sites in the clean stack, by up to 2.0 Å: in charge +3, +2, +1 and −1, Si213; in charge 0, Si205 and Si213. The energies and levels of such a charge include that rearrangement. Bare: In HSE06's charge +3 the defect's rebonding has left Si227 short of a bond, about 4 Å away and 4.2 Å into the amorphous Si₃N₄ from interface 2, the N face, (000-1), of GaN under Si₃N₄. A carrier on such an atom counts as staying at the defect, but the place given and the model of the images don't follow it there. With the passivant: In HSE06 these atoms have left their sites in the clean stack, by up to 5.8 Å: in charge +2, F293 and Si205; in charge +1, Si213; in charge 0 and −1, F293 and Si213; in charge −2, F293, Si205 and Si213. The energies and levels of such a charge include that rearrangement. With the passivant: In HSE06's charge +2, +1, 0, −1 and −2 the stack has rebonded well beyond the defect, and an atom over 5 Å away has moved by over 1 Å. Its energy and levels include that rearrangement. With the passivant: In HSE06's charge −1 and −2 the F has bonded to Si216, 5.8 Å from the vacant site, and the vacancy keeps its own dangling bond on Si213. Those charges' energies and levels are those of the open vacancy with a fluoride beside it.", "HSE06": -4.15, "HISS": -4.56, "r²SCAN": -4.38}, {"member": "25%: a vacancy of N, with Al₀.₂₅Ga₀.₇₅N", "note": "At mid-gap HSE06 has the charge +1 when bare, and +2 with the passivant. Bare: In HSE06 these atoms have left their sites in the clean stack, by up to 2.3 Å: in charge +3, +2, +1 and −1, Si213; in charge 0, Si205 and Si213. The energies and levels of such a charge include that rearrangement. Bare: In HSE06's charge +3 the defect's rebonding has left Si227 short of a bond, about 4 Å away and 4.2 Å into the amorphous Si₃N₄ from interface 2, the N face, (000-1), of Al₀.₂₅Ga₀.₇₅N under Si₃N₄. A carrier on such an atom counts as staying at the defect, but the place given and the model of the images don't follow it there. With the passivant: In HSE06 these atoms have left their sites in the clean stack, by up to 1.6 Å: in charge 0, F293. The energies and levels of such a charge include that rearrangement.", "HSE06": -3.13, "HISS": -3.1, "r²SCAN": -3.09}], "agreement": {"margin": 0.05, "all methods": {"on_each_member's_sign": {"agree": 2, "disagree": 0}, "on_each_pair's_order": {"agree": 1, "disagree": 0}}, "HISS against HSE06": {"on_each_member's_sign": {"agree": 2, "disagree": 0}, "on_each_pair's_order": {"agree": 1, "disagree": 0}, "mean_difference": -0.19, "mean_absolute_difference_as_percent_of_the_mean_size": 6.0, "mean_absolute_difference_in_changes_between_members_as_percent_of_their_mean_size": 43.1}, "r²SCAN against HSE06": {"on_each_member's_sign": {"agree": 2, "disagree": 0}, "on_each_pair's_order": {"agree": 1, "disagree": 0}, "mean_difference": -0.095, "mean_absolute_difference_as_percent_of_the_mean_size": 3.7, "mean_absolute_difference_in_changes_between_members_as_percent_of_their_mean_size": 26.5}}}, {"quantity": "the level +2/+1 with the passivant, in eV over the valence edge of the material that each member names"}, {"quantity": "the level +2/0 with the passivant, in eV over the valence edge of the material that each member names"}, {"quantity": "the level +1/0 with the passivant, in eV over the valence edge of the material that each member names"}]}